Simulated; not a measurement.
{"film": "Pt", "face": "Pt(111)", "precursor": "Pt(CH3)2(CO)2", "co_reactants": ["HCOOH"], "about": "A calculated cycle of thermal atomic layer deposition (ALD), in growth on one face of the film itself, so it says nothing of nucleation on another material. Its values are calculated, and use a measurement only where they say so. The precursor and the process may never have been tried, and volatility wasn't calculated. * marks an adsorbed species, (g) a gas and (s) a solid. Formulas show which atoms are joined, and no multiple bonds.", "caveat": "In rev-vdW-DF2's tests of this slab with Cl, CO and an adatom, a finer k-mesh than the energies' moved an energy of adsorption by up to 0.02 eV (1.5%), a wider cell (where the site was the same) by 0.03 eV (1.7%), and more held layers by 0.04 eV (2.7%), where the percentages are of those energies' mean size.", "series": ["Thermal ALD on Pt(111) with HCOOH, in which the metal's precursor changes", "Thermal ALD on Pt(111) from Pt(CH3)2(CO)2, in which the co-reactant changes", "Thermal ALD from Pt(CH3)2(CO)2 and HCOOH, in which the film or its face changes"], "conditions": "Pt(CH3)2(CO)2 at 10 Pa for 2 s, then HCOOH at 100 Pa for 10 s, each followed by 5 s in vacuum.", "method": {"slab": "The slab was cut from the crystal at rev-vdW-DF2's lattice (a = 3.954 Å), and is 6.8 Å thick, with its lowest 50% of atoms held.", "dft": "Plane-wave PAW DFT in our DFT code. Each adsorbed fragment and each step was calculated alone on a slab about 11 to 14 Å wide. Learned potentials proposed poses and paths, and rev-vdW-DF2 gave the structures and the adsorbates' harmonic vibrations. r²SCAN+rVV10, optB88-vdW and RPBE are single points on those. optB88-vdW is close kin to rev-vdW-DF2, so their agreement shows little. RPBE has no dispersion, and can leave a molecule unbound on those structures, which acts as a false barrier to its landing, so its kinetics means little for bulky precursors.", "network": "The steps were listed by rule: the loss of each ligand, the scissions of small fragments, chosen transfers of H and of ligands, and the ways to volatile products. A step outside that list may be faster. A metal complex or silane that any of our cycles doses is taken only in the pose in which it lands, even where a step makes it on the face. Some have a form that is lower by 0.2 to about 2 eV, so such a step can be far too slow. No step here joins C* to C2*, which can matter. ", "rates": "Harmonic transition-state theory, on the adsorbates' own modes less a saddle's lowest, with those under 50 cm⁻¹ raised to that, and ideal gases with their full entropy. There's no tunnelling, and equivalent paths count once. Diffusion and a molecule's landing in its adsorbed state are assumed to have no barrier. An atom joins or leaves a solid, with no barrier, as a bare adatom. On a flat face a lone one usually lies well above the solid, so the last ligand may leave more easily at a real step or island. A metal atom can also do so with one of the face's O, as at a kink, and in a further run with one halogen. Either can give etching, which may or may not be real. Where DFT's layers of a compound film's own elements, or of Al or Zn, gather into islands, atoms also pass straight between those and the solids, which can speed etching as well as growth, though a step's values are a lone adatom's. Other atoms first have to leave theirs.", "simulation": "Our own mean-field rate equations, with 15 sites a nm² and nothing fitted to measurements, ran from the clean face for up to 100 cycles. Residues can go on building up for thousands, so even a growth that isn't marked as still changing may later fall, or stop. By-products never return, one with a metal, Si or B but no C or H leaves no faster than its vapour pressure in that functional allows (where it isn't also a reactant, and the calculated solids and 100 Pa of O2 can make it up; RPBE's is often many powers of ten above the others', and can give false etching), and the face keeps its structure. In a cycle, residues stay on top and block the face, and a solid that their chemical potentials favour is only noted. The precursor was also run by itself, on the steps that all its cycles on this face share, and once more with its metal's carbides, nitrides, oxides and phosphides free to grow and one atomic layer of the film within reach. Any carbon of its own can also become graphite, with no barrier, in a third such run, and in no other. In those three its own O, and its N except on a nitride, are crowded as its other fragments are. No other solid has a surface of its own, so the model can miss the growth of an oxide that ends a real window. The cycles ended sooner only where they repeated exactly, or were very slow to integrate. Any others are marked as still changing if their deposit varied by over 5% plus 0.005 atoms a nm² in the last 30, unless they swing. A swing's mean can depend on the time steps. Bare foreign adatoms that are under 1e-20 a site name no solid, unless the face also holds islands of them, or bare carbon chains.", "crowding": "A fragment's binding weakens as in DFT's layers of it, or of one with the same two or more atoms other than H, and steeply beyond the densest, which a small cell can make too sharp for a large ligand. Any other, and NH3, is raised by the layer's spreading pressure times its van der Waals footprint, and if it's volatile by at most its binding. Any attraction in DFT's layers is left out, unless single atoms gather into islands. A gas with a calculated vapour pressure counts as volatile above 1e-4 Pa, a sharp switch that can itself start or stop the growth. Only this cycle's own layers lend their curves, so another cycle on this face may crowd the same fragment differently. A molecule that may lie on top of the layer takes almost no room, so one that evaporates slowly can pile up past a layer. A metal complex's saddle is raised as its reactants are, and any other by the mean of its two sides. There are no hydrogen bonds between unlike species, so NH3 and H2O are hindered too much. In 5678 of our rev-vdW-DF2 calculations of a fragment or a saddle in a layer of another, made after this rule was chosen, the mean rise was 0.52 eV, and 0.80 eV by this rule, whose mean error was 0.50 eV (77% of the rises' mean size). 40% of those layers were of O, CO, Cl or F, and 75% on pure metals. A full layer can jam, since a step's products need their whole size in it, which can give a false lack of growth. Growth can be very sensitive to those sizes: making one residue 7% smaller cut one cycle's a hundredfold, and giving fragments that differ only in H their own sizes, in place of one, moved some onsets by over 200 K, in several functionals alike. The model also assumes that H crowds only H, that bare metal atoms crowd only each other, that a co-reactant's own O, N, halogen, Si, B, Al or Zn species crowd only each other (but for O beside a halide or oxide precursor), and that all the rest crowd each other. In DFT's layers those groups do crowd each other. The assumption stands in for a real layer's defects and for reactions on top of it, so the groups' amounts can add up to more than a real face holds. One further run has a single group."}, "checks_against_measurements": ["This model missed our pass mark against published processes (70% of each outcome right, and temperatures within 50 K, better than guessing their median and 75% in order). So did an earlier version, whose cases guided its changes. It ran at its own doses, on flat faces, and is fitted to no case, but wasn't built blind to any. Growth counted, self-limited or not, at any temperature that the paper tried, unless one foreign solid stayed favoured. The figures are rev-vdW-DF2's. Its new cases are too few for a pass. Of 6 processes that grew the metal, it grew it in 3, but all of those are just old cases with one more dose. In 6 that grew an oxide or a nitride, it grew no metal, but nothing else either. For 7 precursors, its temperatures of decomposition were a mean 219 K from the published ones (42% of the absolute temperature; +162 K with its sign), or 120 K (23%; +40 K) if their carbon can become graphite, against 85 K for guessing their median. Many of the published ones are only upper bounds, and one is disputed. On the old cases, which are no test of the changes, it grew the metal in 19 of the 24 that did (RPBE in 4, and rev-vdW-DF2 in 2 if every adsorbate crowds every other), and wrongly in 3 of the 11 that didn't. It was off by 78 K (16%; +58 K) in 18 lowest reported temperatures of growth, against 47 K for guessing, and by 267 K (50%; +255 K) in 8 of decomposition, or 126 K (24%; +37 K) with graphite, against 86 K. Temperatures outside 50 to 650 °C count as those ends, and without graphite 9 of the 15 precursors didn't decompose below 650 °C. Most of the processes that grew the metal burn the ligands of Ru, Rh or Ir, and none confirms the model's growth from a chloride, or of a silicide or an aluminide.", "The model also missed our pass mark on published processes for Co, Cu, Ni, Pt, W and four nitrides, with no silicide or aluminide among them. They were listed beforehand, but the model was then changed after runs on closely related cycles, and a few weren't calculated. In rev-vdW-DF2 it grew the metal in 13 of 15 that did (7 if every adsorbate crowds every other, and 4 in RPBE), though two of those were only a Cu precursor's own decomposition. The count stayed at 13 until more of nitrogen's steps were added, which made it 14, but that came after these results had been seen, so the gain is no test. It grew the metal in just 2 of 12 more that had been set aside as poorer tests. It grew a conducting nitride in 2 of 10 that did, and only from 450 °C. Of 28 that gave an oxide, another nitride or nothing, it wrongly grew the conductor in 11 (4 with that crowding), and nothing in 14. With O₂ or O₃ as the only co-reactant, all 12 processes of Co, Cu, Ni and W really gave oxides, but it gave the metal in 7. It was off by a mean 122 K (23% of the absolute temperature; +89 K with its sign) in 11 lowest reported temperatures of growth, most of all on the nitrides, against 79 K for guessing their median. In 11 temperatures of decomposition, many only bounds and none on Cu or Ni, it was off by 264 K (51%; +264 K), or 135 K (26%; +84 K) with graphite, against 66 K. Those figures count as 650 °C the 2 that didn't grow below that, and the 7 that didn't decompose (1 with graphite).", "Against the tabulated enthalpies of 26 whole reactions of 12 precursors (halides, carbonyls and RuO₄), for each molecule of precursor, the mean absolute error was 1.57 eV (47% of the mean size) in rev-vdW-DF2, 1.59 (47%) in r²SCAN+rVV10, 1.94 (57%) in optB88-vdW and 1.76 (52%) in RPBE. Every one was too far uphill in every method, so the methods' spread doesn't show this error. VASP repeated three of them in all but RPBE, and was a further 0.05 to 0.36 eV uphill (2% to 13% of the error). In rev-vdW-DF2, 93 differences between them of over 0.3 eV (5.1 on average) were 15% off, and 95% had the right sign. So rev-vdW-DF2 missed our pass mark (0.5 eV and 15%). For 3 that burn two precursors' ligands, the mean absolute error was 5.53 eV (8.9% of the mean size) in rev-vdW-DF2, 4.46 (7.1%) in r²SCAN+rVV10, 5.67 (9.1%) in optB88-vdW and 4.88 (7.8%) in RPBE. So rev-vdW-DF2 missed our pass mark (the same).", "Against 15 barriers of small molecules on Ru, Rh, Ir and NiAl, derived from measurements (three are those of functionals that match molecular beams, one of them RPBE), the mean absolute error was 0.41 eV (46% of the mean size) in rev-vdW-DF2, 0.50 (55%) in r²SCAN+rVV10, 0.35 (39%) in optB88-vdW and 0.16 (18%) in RPBE. On average rev-vdW-DF2 put the 7 from the gas 0.56 eV (77%) too low, the 5 splittings on the surface 0.29 eV (31%) too low and the 3 recombinations 0.28 eV (22%) too high. In rev-vdW-DF2, 29 differences between them of over 0.2 eV (0.87 on average) were 58% off, and 86% had the right sign. So rev-vdW-DF2 missed our pass mark (0.2 eV and 25%, with differences under 50% off and 85% right in sign). RPBE met it. Trends between faces are barely tested. No measured case had a halogen, a precursor or a large ligand, or was on Mo or a silicide.", "Against 9 binding energies of H, O and small molecules on Ru, Rh and Ir, derived from measurements, the mean absolute error was 0.33 eV (29% of the mean size) in rev-vdW-DF2, 0.49 (43%) in r²SCAN+rVV10, 0.33 (29%) in optB88-vdW and 0.29 (25%) in RPBE. In rev-vdW-DF2, all of them were too strong. RPBE's error is mostly that of NH₃ and two alkanes, which it binds too weakly or not at all. In rev-vdW-DF2, 7 differences between them of over 0.2 eV (0.61 on average) were 25% off, and 100% had the right sign. So rev-vdW-DF2 missed our pass mark (0.2 eV and 25%, with differences under 50% off and 85% right in sign). Trends between faces are barely tested. No measured case had a halogen, a precursor or a large ligand, or was on Mo or a compound."], "this_network": {"fragments": 46, "steps": {"with a saddle": 76, "with no saddle on their lowest proposed path": 4, "with an estimated top": 1, "left out for want of a value": 1}, "layers": 11, "left_out": ["CH3OH* → CH3* + OH*"]}, "how_steps_are_given": "Each functional's list is the reaction energy and the barrier (electronic, in eV), and log10 of the rate constant per second at 200, 300 and 400 °C. All are for the bare face, and count from reactants that lie apart, so crowding changes them. A rate is the constant times each reactant's coverage, and a landing's is for one site at its dose's pressure. The bonds and the prefactor are rev-vdW-DF2's, and the prefactor goes with the electronic barrier at 300 °C. The lists of fastest steps rank only scissions, chosen transfers and desorption, and not additions or most other reverse steps, which may be faster.", "cycle": {"simulation": "rev-vdW-DF2's at 125 °C", "outcome": "unlimited growth, with solid C favoured", "its last cycle's balance for each Pt atom, to two figures, without traces but with side reactions, which an endless supply of gas can make huge": "Pt(CH3)2(CO)2(g) → Pt(s) + 0.74 C2H2(g) + 2 CO(g) + 1.2 H2(g) + 0.51 CH4(g)", "doubt": "For its gases to leave at 125 °C, the model's crowding has to weaken their binding: C2H2's by at least 1.2 eV. On a real face they may stay, or react in another way.", "route": "One closed route along that cycle's net flows, for one unit of Pt. Others run beside it, so its net reaction needn't be the balance. On balance this route takes up no HCOOH.", "net": {"reaction": "Pt(CH3)2(CO)2(g) → Pt(s) + 1/3 C2H2(g) + 2 CO(g) + 4/3 CH4(g)", "electronic energy, and free energy at 200, 300 and 400 °C with each gas at 1 bar, in eV": {"rev-vdW-DF2": [0.72, -1.02, -1.35, -1.67], "r²SCAN+rVV10": [0.78, -0.97, -1.3, -1.62], "optB88-vdW": [0.67, -1.07, -1.4, -1.72], "RPBE": [0.82, -0.93, -1.26, -1.58]}, "agreement": "The functionals agree on the sign at 300 °C, where they differ by up to 0.14 eV, or 11% of its mean size.", "by_other_methods": {"about": "Enthalpy at 298 K, partly from measurement. The gases and the solid's free atoms are in each method, in Gaussians, with rev-vdW-DF2's vibrations. The atoms condense by their elements' measured enthalpies of sublimation (CRC Handbook, 2000), and a compound forms from its elements in rev-vdW-DF2. It has no spin–orbit coupling, whose lowering of a heavy atom would put deposition further downhill. No rate or simulation uses it. Against the tabulated enthalpies of 12 reductions of gaseous halides and oxides by H₂, the mean absolute error was 0.46 eV (20% of the mean size) in ωB97M-V, 0.55 (23%) in ωB97M(2) and 0.35 (15%) in CCSD(T). So ωB97M-V missed our pass mark (0.5 eV and 15%). On the 26 reactions by which the slabs' methods were checked, the mean absolute error was 0.72 eV (21% of the mean size) in ωB97M-V, 0.85 (25%) in ωB97M(2) and 0.32 (9.4%) in CCSD(T). On the 3 that burn ligands, the mean absolute error was 1.68 eV (2.7% of the mean size) in ωB97M-V, 1.68 (2.7%) in ωB97M(2) and 0.32 (2.1%) in CCSD(T) (on the 1 that gave a value). No scored case had Rh or Ir.", "enthalpy_at_25_°C_eV": {"CCSD(T)": -0.12, "ωB97M-V": -0.46, "ωB97M(2)": 0.04}}}, "doses": [{"dose": "Pt(CH3)2(CO)2", "sum": "Pt(CH3)2(CO)2(g) → Pt(s) + 1/3 C2H2(g) + 2 CO(g) + 4/3 CH4(g)", "steps": [{"step": "Pt(CH3)2(CO)2(g) → Pt(CH3)2(CO)2*", "rev-vdW-DF2": [-2.74, 0.0, 3.7, 3.6, 3.6], "r²SCAN+rVV10": [-3.23, 0.0, 3.7, 3.6, 3.6], "optB88-vdW": [-2.74, 0.0, 3.7, 3.6, 3.6], "RPBE": [-1.11, 0.0, 3.7, 3.6, 3.6]}, {"step": "Pt(CH3)2(CO)2* → Pt(CH3)2(CO)* + CO*", "rev-vdW-DF2": [-0.3, 0.1, 12.1, 12.3, 12.5], "r²SCAN+rVV10": [-0.38, 0.07, 12.5, 12.7, 12.7], "optB88-vdW": [-0.23, 0.11, 12.0, 12.2, 12.4], "RPBE": [-0.32, 0.09, 12.3, 12.5, 12.6], "bonds_at_the_saddle": "Pt–C 2.56 Å", "log10_prefactor": 13.2}, {"step": "Pt(CH3)2(CO)* → Pt(CH3)2* + CO*", "rev-vdW-DF2": [-0.24, 0.25, 9.9, 10.4, 10.7], "r²SCAN+rVV10": [-0.27, 0.19, 10.6, 11.0, 11.2], "optB88-vdW": [-0.21, 0.23, 10.1, 10.5, 10.9], "RPBE": [-0.26, 0.27, 9.7, 10.2, 10.6], "bonds_at_the_saddle": "Pt–C 2.80 Å", "log10_prefactor": 12.6}, {"step": "Pt(CH3)2* → Pt(CH3)* + CH3*", "note": "Its lowest proposed path had no saddle. Any further barrier is the height of a pose on that path over the lowest one.", "rev-vdW-DF2": [-0.04, 0.41, 8.5, 9.1, 9.6], "r²SCAN+rVV10": [-0.14, 0.34, 9.2, 9.8, 10.2], "optB88-vdW": [-0.01, 0.45, 8.0, 8.8, 9.3], "RPBE": [0.06, 0.61, 6.4, 7.4, 8.2], "log10_prefactor": 12.8}, {"step": "CO* → CO(g)", "times": "2", "rev-vdW-DF2": [1.92, 1.92, -3.7, -0.2, 2.2], "r²SCAN+rVV10": [2.15, 2.15, -6.1, -2.2, 0.5], "optB88-vdW": [1.82, 1.82, -2.6, 0.7, 2.9], "RPBE": [1.41, 1.41, 1.8, 4.3, 6.0], "log10_prefactor": 16.7}, {"step": "CH3* → CH2* + H*", "times": "2/3", "rev-vdW-DF2": [0.09, 0.7, 5.6, 6.7, 7.5], "r²SCAN+rVV10": [-0.02, 0.63, 6.4, 7.3, 8.0], "optB88-vdW": [0.22, 0.83, 4.2, 5.6, 6.5], "RPBE": [0.28, 0.88, 3.7, 5.2, 6.2], "bonds_at_the_saddle": "C–H 1.54 Å", "log10_prefactor": 12.9}, {"step": "CH2* → CH* + H*", "times": "2/3", "rev-vdW-DF2": [-0.62, 0.18, 12.1, 12.3, 12.4], "r²SCAN+rVV10": [-0.77, 0.08, 13.0, 13.1, 13.1], "optB88-vdW": [-0.5, 0.28, 11.0, 11.3, 11.6], "RPBE": [-0.52, 0.27, 11.2, 11.5, 11.7], "bonds_at_the_saddle": "C–H 1.35 Å", "log10_prefactor": 13.9}, {"step": "Pt(CH3)* + H* → Pt* + CH4*", "note": "Its top is the highest of several saddles.", "rev-vdW-DF2": [0.35, 0.47, 7.8, 8.8, 9.5], "r²SCAN+rVV10": [0.49, 0.62, 6.2, 7.5, 8.4], "optB88-vdW": [0.21, 0.42, 8.3, 9.2, 9.9], "RPBE": [0.16, 0.35, 9.1, 9.8, 10.4], "bonds_at_the_saddle": "Pt–C 2.13 Å, C–H 1.56 Å", "log10_prefactor": 12.9}, {"step": "CH3* + H* → CH4*", "times": "1/3", "rev-vdW-DF2": [0.12, 0.78, 4.8, 6.3, 7.3], "r²SCAN+rVV10": [0.29, 0.86, 3.9, 5.6, 6.8], "optB88-vdW": [0.03, 0.81, 4.5, 6.1, 7.2], "RPBE": [-0.21, 0.77, 4.9, 6.4, 7.5], "bonds_at_the_saddle": "C–H 1.48 Å", "log10_prefactor": 13.2}, {"step": "CH4* → CH4(g)", "times": "4/3", "rev-vdW-DF2": [0.15, 0.15, 11.4, 11.5, 11.6], "r²SCAN+rVV10": [0.21, 0.21, 10.8, 11.0, 11.1], "optB88-vdW": [0.19, 0.19, 11.0, 11.1, 11.2], "RPBE": [-0.11, 0.0, 13.0, 13.1, 13.1], "log10_prefactor": 12.9}, {"step": "2 CH* → C2H2*", "times": "1/3", "note": "Its lowest proposed path had no saddle. Any further barrier is the height of a pose on that path over the lowest one.", "rev-vdW-DF2": [0.65, 1.58, -3.9, -0.9, 1.2], "r²SCAN+rVV10": [0.79, 1.68, -5.0, -1.8, 0.4], "optB88-vdW": [0.61, 1.58, -3.9, -0.9, 1.2], "RPBE": [0.66, 1.61, -4.2, -1.2, 0.9], "log10_prefactor": 13.0}, {"step": "C2H2* → C2H2(g)", "times": "1/3", "rev-vdW-DF2": [2.7, 2.7, -10.9, -6.0, -2.6], "r²SCAN+rVV10": [3.07, 3.07, -14.9, -9.3, -5.4], "optB88-vdW": [2.54, 2.54, -9.2, -4.6, -1.4], "RPBE": [1.91, 1.91, -2.5, 0.9, 3.3], "log10_prefactor": 17.7}, {"step": "Pt* → Pt(s)", "reaction_energy_eV": {"rev-vdW-DF2": -1.16, "r²SCAN+rVV10": -1.13, "optB88-vdW": -1.11, "RPBE": -1.03}}]}]}, "competing_reactions": {"fastest_steps_of_each_reactant_and_ligand": {"Pt(CH3)2(CO)2*": [{"step": "Pt(CH3)2(CO)2* → Pt(CH3)2(CO)* + CO*", "values": "as above"}, {"step": "Pt(CH3)2(CO)2* → Pt(CH3)(CO)2* + CH3*", "rev-vdW-DF2": [-0.27, 0.73, 5.4, 6.6, 7.5], "r²SCAN+rVV10": [-0.44, 0.62, 6.5, 7.6, 8.3], "optB88-vdW": [-0.19, 0.81, 4.5, 5.9, 6.9], "RPBE": [-0.17, 0.99, 2.6, 4.4, 5.6], "bonds_at_the_saddle": "Pt–C 2.30 Å", "log10_prefactor": 13.1}, {"step": "Pt(CH3)2(CO)2* + H* → Pt(CH3)(CO)2* + CH4*", "rev-vdW-DF2": [-0.14, 0.83, 4.7, 6.3, 7.4], "r²SCAN+rVV10": [-0.14, 0.89, 4.0, 5.7, 6.9], "optB88-vdW": [-0.16, 0.85, 4.4, 6.0, 7.2], "RPBE": [-0.38, 0.86, 4.4, 6.0, 7.1], "bonds_at_the_saddle": "Pt–C 2.30 Å, C–H 1.54 Å", "log10_prefactor": 13.6}, {"step": "Pt(CH3)2(CO)2* → Pt(CH3)2(CO)2(g)", "rev-vdW-DF2": [2.74, 2.74, -10.2, -5.3, -1.9], "r²SCAN+rVV10": [3.23, 3.23, -15.4, -9.6, -5.5], "optB88-vdW": [2.74, 2.74, -10.3, -5.3, -1.9], "RPBE": [1.11, 1.11, 7.2, 9.0, 10.3], "log10_prefactor": 18.8}], "HCOOH*": [{"step": "HCOOH* → HCOOH(g)", "rev-vdW-DF2": [0.62, 0.62, 10.2, 11.2, 11.9], "r²SCAN+rVV10": [0.82, 0.82, 8.0, 9.4, 10.4], "optB88-vdW": [0.64, 0.64, 9.9, 11.0, 11.7], "RPBE": [-0.04, 0.0, 13.0, 13.1, 13.1], "log10_prefactor": 16.7}, {"step": "HCOOH* → HCOO* + H*", "rev-vdW-DF2": [-0.11, 0.52, 8.2, 8.9, 9.5], "r²SCAN+rVV10": [-0.3, 0.5, 8.4, 9.2, 9.7], "optB88-vdW": [-0.06, 0.52, 8.2, 9.0, 9.5], "RPBE": [0.12, 0.61, 7.3, 8.2, 8.9], "bonds_at_the_saddle": "O–H 1.70 Å", "log10_prefactor": 13.5}, {"step": "HCOOH* → COOH* + H*", "rev-vdW-DF2": [-0.46, 0.68, 6.8, 7.9, 8.7], "r²SCAN+rVV10": [-0.68, 0.68, 6.9, 8.0, 8.7], "optB88-vdW": [-0.34, 0.75, 6.2, 7.4, 8.2], "RPBE": [-0.26, 0.69, 6.8, 7.9, 8.7], "bonds_at_the_saddle": "C–H 1.34 Å", "log10_prefactor": 13.9}], "CH3*": [{"step": "CH3* → CH2* + H*", "values": "as above"}, {"step": "CH3* → CH3(g)", "rev-vdW-DF2": [2.28, 2.28, -7.2, -3.2, -0.5], "r²SCAN+rVV10": [2.24, 2.24, -6.8, -2.9, -0.2], "optB88-vdW": [2.25, 2.25, -6.9, -3.0, -0.3], "RPBE": [1.75, 1.75, -1.6, 1.4, 3.5], "log10_prefactor": 16.8}], "CO*": [{"step": "CO* → CO(g)", "values": "as above"}, {"step": "CO* → C* + O*", "rev-vdW-DF2": [1.74, 3.55, -25.0, -18.5, -13.9], "r²SCAN+rVV10": [1.47, 3.54, -24.9, -18.4, -13.8], "optB88-vdW": [1.81, 3.63, -25.8, -19.2, -14.5], "RPBE": [2.13, 3.86, -28.3, -21.2, -16.2], "bonds_at_the_saddle": "C–O 1.90 Å", "log10_prefactor": 12.7}]}, "the_precursor_alone": {"about": "One dose and purge of the precursor on the clean face at 400 °C, in rev-vdW-DF2's simulation.", "gases_given_off_less_taken_up_per_nm2": {"CO(g)": 50000, "H2(g)": 35000, "C2H2(g)": 20000, "CH4(g)": 10000, "CH3(g)": 37, "C2H4(g)": 13}, "left_on_each_nm2": {"C*": 3.7, "C2*": 0.81, "CHC*": 0.075}, "one_of_its_routes": "Pt(CH3)2(CO)2(g) → Pt(s) + 1/2 C2H2(g) + 2 CO(g) + 1/2 H2(g) + CH4(g)", "steps": [{"step": "Pt(CH3)2(CO)2(g) → Pt(CH3)2(CO)2*", "values": "as above"}, {"step": "Pt(CH3)2(CO)2* → Pt(CH3)2(CO)* + CO*", "values": "as above"}, {"step": "Pt(CH3)2(CO)* → Pt(CH3)2* + CO*", "values": "as above"}, {"step": "Pt(CH3)2* → Pt(CH3)* + CH3*", "values": "as above"}, {"step": "CO* → CO(g)", "times": "2", "values": "as above"}, {"step": "CH3* → CH2* + H*", "values": "as above"}, {"step": "CH2* → CH* + H*", "values": "as above"}, {"step": "Pt(CH3)* + H* → Pt* + CH4*", "values": "as above"}, {"step": "CH4* → CH4(g)", "values": "as above"}, {"step": "2 CH* → C2H2*", "times": "1/2", "values": "as above"}, {"step": "C2H2* → C2H2(g)", "times": "1/2", "values": "as above"}, {"step": "2 H* → H2*, with no saddle by assumption", "times": "1/2", "note": "Many starts of H2* fell apart as they relaxed on the learned potential PET-MAD, so the simulation lets it split and rejoin with no saddle, beside any path that has one. DFT didn't test that.", "reaction_energy_eV": {"rev-vdW-DF2": 0.86, "r²SCAN+rVV10": 1.13, "optB88-vdW": 0.69, "RPBE": 0.65}}, {"step": "H2* → H2(g)", "times": "1/2", "rev-vdW-DF2": [0.06, 0.06, 11.6, 11.6, 11.5], "r²SCAN+rVV10": [0.08, 0.08, 11.4, 11.4, 11.3], "optB88-vdW": [0.07, 0.07, 11.5, 11.5, 11.4], "RPBE": [-0.04, 0.0, 12.7, 12.4, 12.3], "log10_prefactor": 12.1}, {"step": "Pt* → Pt(s)", "values": "as above"}]}, "by_thermodynamics": {"about": "Each reactant's most favourable overall reaction by itself or with the film, whatever its rate, among the calculated solids and this network's gases, by rev-vdW-DF2's free energy at 300 °C.", "Pt(CH3)2(CO)2": {"reaction": "Pt(CH3)2(CO)2(g) → Pt(s) + 3/2 C(s) + CO2(g) + 3/2 CH4(g)", "electronic energy, and free energy at 200, 300 and 400 °C with each gas at 1 bar, in eV": {"rev-vdW-DF2": [-2.82, -3.36, -3.47, -3.57], "r²SCAN+rVV10": [-2.94, -3.48, -3.59, -3.69], "optB88-vdW": [-2.75, -3.29, -3.4, -3.5], "RPBE": [-2.19, -2.73, -2.84, -2.94]}, "agreement": "The functionals agree on the sign at 300 °C, where they differ by up to 0.75 eV, or 23% of its mean size."}, "HCOOH": {"reaction": "HCOOH(g) → 3/4 CO2(g) + 1/4 CH4(g) + 1/2 H2O(g)", "electronic energy, and free energy at 200, 300 and 400 °C with each gas at 1 bar, in eV": {"rev-vdW-DF2": [-0.48, -0.78, -0.84, -0.9], "r²SCAN+rVV10": [-0.51, -0.81, -0.87, -0.93], "optB88-vdW": [-0.5, -0.8, -0.86, -0.92], "RPBE": [-0.62, -0.92, -0.98, -1.04]}, "agreement": "The functionals agree on the sign at 300 °C, where they differ by up to 0.14 eV, or 16% of its mean size."}}, "decomposition_in_the_gas": {"method": "Single points in Gaussian bases in our DFT code, on PBE0-D3(BJ) structures, for the single steps that a search with the learned potential OrbMol-v2 found likeliest. Saddles have transition-state theory's rates, and bonds that break without one a ceiling, from rejoining at every collision. The rates are for 10 Pa of the vapour in 100 Pa of N2, and are forward ones alone, so less is lost where the products rejoin. Surfaces, chains and routes of several steps aren't counted, and can be far faster. Against 5 measured rates of silanes' and aluminium alkyls' eliminations at high pressure, the rates were off by a mean factor of 18.1 in ωB97M-V, 19.8 in PBE0-D3(BJ) and 86.0 in r²SCAN-D4. As free-energy barriers, in ωB97M-V, 8 differences between them of over 0.2 eV (0.68 on average) were 29% off, and 100% had the right sign. So ωB97M-V missed our pass mark (tenfold, with differences under 50% off and 85% right in sign). No transition metal's rate was checked, nor the slowing at low pressure. These rates aren't in the simulation.", "Pt(CH3)2(CO)2": {"fastest_at_400_°C": "Pt(CH3)2(CO)2 → Pt(CH3)2(CO) + CO", "log10 of a ceiling on the calculated channels' forward rate per second at 200, 300 and 400 °C": {"ωB97M-V": [2.3, 4.1, 5.1], "PBE0-D3(BJ)": [1.0, 3.3, 4.6], "r²SCAN-D4": [0.5, 3.0, 4.4], "ωB97M(2)": [1.6, 3.6, 4.8], "CCSD(T)": [2.5, 4.2, 5.2]}}, "HCOOH": {"fastest_at_400_°C": "HCOOH → H2O + CO", "log10 of the calculated channels' forward rate per second at 200, 300 and 400 °C": {"ωB97M-V": [-18.4, -13.1, -9.4], "PBE0-D3(BJ)": [-18.0, -12.8, -9.1], "r²SCAN-D4": [-16.7, -11.7, -8.2], "ωB97M(2)": [-18.3, -13.0, -9.3], "CCSD(T)": [-18.4, -13.1, -9.3]}}}}, "simulated_growth": {"about": "Simulated every 25 °C. Growth is the metal's atoms a nm² in the last cycle, and counts from 0.15. It's unlimited, as in chemical vapour deposition, if it's over 30 or if a dose of the precursor by itself still deposits over a quarter as much after 200 to 1,900 s of it, on the shared steps, which lack any traps or routes that this cycle's add. That deposit may then still be changing, by tenfold or more. What one reactant deposits otherwise is named at about that share, and etching is a net loss of the metal. Such rates assume an endless supply of gas. Self-limited growth needn't be saturated, since the cycle may clear the residues that stop a reactant by itself. A window is where growth is self-limited, the metal's share of the deposit is within 9 at.% of the film's, the precursor doesn't go on depositing with its residues, and no foreign solid is named. One is named only if it's favoured at the end of every dose (in unlimited growth, of the precursor's), among the elements and the incomplete set of compounds, nearly all binary, that were calculated. The face also has to hold over one atom a nm² of each of its foreign elements, even if only in whole ligands, so a solid may be favoured within a window too. Of several, the one that gains most for each of its atoms is named, though another may be more stable. Wherever growth passed those tests as self-limited, up to five cycles were also run with the precursor's dose 100 times as long, and likewise with that of any co-reactant with Al or Zn. The precursor's part of a deposit is its metal, and that co-reactant's is all the rest. Unless that part was then under 4.5 atoms a nm², or under 7.5 times the usual growth, whole runs followed with the dose 10 and 100 times as long, and one that swings gives its mean. A rise from one length to the next is steep if each usual dose's length adds over 0.15 atoms a nm², and over a quarter of the usual growth. Growth doesn't count as self-limited where that part passes 45 atoms a nm² (80 for the precursor on a metal, with a co-reactant of Si or B, or with one of Al or Zn where the precursor alone deposits under 0.15) with or after a steep rise, even if it then levels off. Where the hundredfold dose gave under 45, but over 13.5 and over 22.5 times the usual growth, a dose 1,000 times as long was run too, which counts only if its own rise is steep. All those runs start from the clean face, which a longer dose can poison sooner, so a rise can be missed. The amounts are given up to 400 °C, and not for the further runs. All four functionals put every checked deposition from a halide, a carbonyl or RuO4 too far uphill, by about half of its enthalpy's mean size, so a lack of growth, or etching, may be false even where they agree.", "doubt": "The precursor's carbon has no sink in the model's main runs, so any that stays shuts the face, and limits the growth by assumption. A lack of deposition by the precursor alone, or a window's upper end, is therefore no sign that it's stable. In the other limit, if its carbon can also become graphite with no barrier, which may be too easy, the precursor alone first goes on depositing at 125 °C in rev-vdW-DF2. Only bare C atoms and chains become graphite, so any other fragments can jam the face, and delay that by over 100 K.", "rev-vdW-DF2": {"outcomes": {"50 to 100 °C": "no growth of Pt, with solid C favoured", "125 to 650 °C": "unlimited growth, with solid C favoured"}, "°C": [100, 150, 200, 250, 300, 350, 400], "Pt in a cycle": [0.07, 1.2, 35, 380, 2500], "Pt from the precursor alone, with no sink for its carbon": [0.071, 1.4, 34, 380, 2500], "Pt from the precursor alone, if its residues can form solids, and its carbon graphite, with no barrier": [0.071, 1.4, 38, 430, 3200, 17000, 66000], "earlier_cycles_that_did_grow_where_the_last_doesn't,_if_ten_or_more": {"50 °C": 19}, "C left in broken ligands by its first dose": [10, 11, 11, 11, 9.7], "at_100_°C_where_the_cycles_give_no_growth": {"left_on_each_nm2": {"CH2C*": 5.2, "CH3C*": 0.27, "CH*": 0.11}, "most_limiting_step": "C2H2* → C2H2(g), in the dose and purge of Pt(CH3)2(CO)2. Its barrier on the bare face is 2.70 eV. Made ten times faster both ways, it raises the growth a few cycles later from 0.07 to 0.14, the most of 18 tried that pile up no residue. Over the last 20 of 200 more cycles the mean growth is 0.14 with that haste, and 0.07 without."}}, "r²SCAN+rVV10": {"outcomes": {"50 to 100 °C": "no growth of Pt, with solid C favoured", "125 to 650 °C": "unlimited growth, with solid C favoured"}, "°C": [100, 150, 200, 250, 300, 350, 400], "Pt in a cycle": [0.15, 1.5, 14, 130, 860, 2000], "Pt from the precursor alone, with no sink for its carbon": [0.077, 1.4, 6.0, 92, 670, 1900], "Pt from the precursor alone, if its residues can form solids, and its carbon graphite, with no barrier": [0.078, 1.5, 17, 190, 1600, 10000, 52000], "still_changing_in_the_last_cycle": "50 to 75 °C", "earlier_cycles_that_did_grow_where_the_last_doesn't,_if_ten_or_more": {"50 °C": 31, "75 °C": 23, "100 °C": 33}, "C left in broken ligands by its first dose": [7.0, 12, 11, 11, 12, 10, 9.3], "at_100_°C_where_the_cycles_give_no_growth": {"left_on_each_nm2": {"CH3C*": 4.6, "CH2C*": 1.9, "H*": 1.5, "CH*": 0.44}, "most_limiting_step": "Pt(CH3)2(CO)2* → Pt(CH2)(CH3)(CO)2* + H*, in the dose and purge of Pt(CH3)2(CO)2. Its barrier on the bare face is 0.72 eV. Made ten times faster both ways, it raises the growth a few cycles later from 0.15 to 0.37, the most of 17 tried that pile up no residue. Over the last 20 of 200 more cycles the mean growth is 0.33 with that haste, and 0.15 without."}}, "optB88-vdW": {"outcomes": {"50 to 100 °C": "no growth of Pt, with solid C favoured", "125 to 650 °C": "unlimited growth, with solid C favoured"}, "°C": [100, 150, 200, 250, 300, 350, 400], "Pt in a cycle": [0.082, 0.85, 85, 940, 5900, 22000], "Pt from the precursor alone, with no sink for its carbon": [0.12, 3.1, 85, 940, 5900, 22000], "Pt from the precursor alone, if its residues can form solids, and its carbon graphite, with no barrier": [0.12, 3.2, 92, 1000, 6800, 32000, 90000], "still_changing_in_the_last_cycle": "50 to 75 °C", "earlier_cycles_that_did_grow_where_the_last_doesn't,_if_ten_or_more": {"50 °C": 14, "75 °C": 73, "100 °C": 33}, "C left in broken ligands by its first dose": [11, 11, 11, 11, 9.9, 6.0], "at_100_°C_where_the_cycles_give_no_growth": {"left_on_each_nm2": {"CH2C*": 5.4}, "most_limiting_step": "None was confirmed. Making 2 CH* → C2H2* ten times faster both ways raises the growth a few cycles later from 0.082 to 0.15, the most of 15 tried that pile up no residue, but that gain fades. Over the last 20 of 200 more cycles the mean growth is 0.092 with that haste, and 0.081 without. No other step was followed so long."}}, "RPBE": {"outcomes": {"50 to 75 °C": "no growth of Pt, with solid C favoured", "100 to 650 °C": "unlimited growth, with solid C favoured"}, "°C": [100, 150, 200, 250, 300, 350, 400], "Pt in a cycle": [0.19, 0.95, 4.8, 67, 100, 380, 1100], "Pt from the precursor alone, with no sink for its carbon": [0.14, 0.5, 1.5, 34, 100, 380, 1100], "Pt from the precursor alone, if its residues can form solids, and its carbon graphite, with no barrier": [0.14, 1.8, 22, 180, 840, 4500, 22000], "still_changing_in_the_last_cycle": "150 to 175 °C", "C left in broken ligands by its first dose": [4.7, 4.4, 3.9, 6.0, 3.0, 3.1, 3.2], "at_75_°C_where_the_cycles_give_no_growth": {"left_on_each_nm2": {"CH*": 4.7}, "most_limiting_step": "2 CH* → C2H2*, in the dose and purge of Pt(CH3)2(CO)2. Its barrier on the bare face is 1.61 eV. Made ten times faster both ways, it raises the growth a few cycles later from 0.051 to 0.16, the most of 13 tried that pile up no residue. Over the last 20 of 200 more cycles the mean growth is 0.17 with that haste, and 0.051 without."}}, "rev-vdW-DF2, if every adsorbate crowds every other": {"50 °C": "no growth of Pt, with solid C favoured", "75 °C": "unlimited growth, with solid C favoured", "100 to 150 °C": "self-limited growth, with solid C favoured", "175 °C": "growth, with solid C favoured; the deposit rises steeply with a longer dose of Pt(CH3)2(CO)2, to several layers", "200 to 650 °C": "unlimited growth, with solid C favoured"}}, "one_simulated_cycle": {"about": "Cycle 100 of rev-vdW-DF2's simulation at 125 °C, on each nm². Only the largest amounts are given.", "doses": [{"dose": "Pt(CH3)2(CO)2", "gases_given_off_less_taken_up": {"CO(g)": 0.39, "Pt(CH3)2(CO)2(g)": -0.2, "H2(g)": 0.18, "C2H2(g)": 0.13, "CH4(g)": 0.1}, "left_after_its_purge": {"CH2C*": 5.2, "CH3C*": 0.16, "CH*": 0.098}}, {"dose": "HCOOH", "gases_given_off_less_taken_up": {"H2(g)": 0.068, "C2H2(g)": 0.018}, "left_after_its_purge": {"CH2C*": 5.4}}]}, "simulated_window_up_to_400_°C": {"rev-vdW-DF2": "none", "r²SCAN+rVV10": "none", "optB88-vdW": "none", "RPBE": "none", "agreement": "No functional has one.", "rev-vdW-DF2, if every adsorbate crowds every other": "none", "rev-vdW-DF2, if the steps whose tops weren't found have no barrier": "none"}}